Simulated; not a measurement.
{"material": "amorphous Ti₅₇La₃₁Al₁₂ oxide", "nominal_atomic_percent": {"Al": 4.31, "La": 11.13, "O": 64.09, "Ti": 20.47}, "how_its_cells_were_made": "The learned potential PET-MAD-S 1.6 cooled 6 melts of about 101 atoms (starting temperature 3600 to 4100 K) at 79 to 91 K/ps, with its pressure corrected to DFT's, to 45% of their starting temperature, and then to 300 K in a few ps. VASP, in r²SCAN+rVV10 without spin, then relaxed each glass's atoms and volume at 0 K. Springs kept the hot anions from pairing. So fast a quench leaves more disorder than a real glass has, and the composition may really crystallise or unmix.", "cell": "Number 1 of 6. One cell's values scatter about the glass's.", "atoms_in_the_cell": {"Al": 5, "La": 11, "O": 64, "Ti": 20}, "structure": {"method": "A learned potential's quench, last relaxed in r²SCAN+rVV10 by our DFT code.", "cubic_cell_side_angstrom": 10.82, "positions_angstrom": {"Al": [[1.47, 3.39, 6.94], [2.42, 6.63, 9.25], [7.05, 10.0, 7.15], [7.77, 10.34, 3.78], [5.57, 2.06, 3.13]], "La": [[7.25, 2.03, 8.9], [1.06, 6.03, 1.71], [1.18, 9.66, 10.79], [5.98, 7.91, 4.9], [0.06, 0.55, 3.25], [10.62, 10.33, 7.04], [4.04, 0.23, 5.57], [7.67, 9.57, 0.15], [8.88, 4.24, 3.55], [5.33, 3.97, 5.74], [6.03, 6.43, 8.42]], "O": [[10.32, 9.02, 4.56], [7.33, 5.16, 6.77], [10.1, 6.67, 3.39], [6.39, 0.31, 2.9], [0.48, 4.37, 3.43], [1.43, 2.66, 5.37], [4.37, 2.16, 4.47], [4.98, 5.89, 0.99], [9.83, 5.67, 5.6], [2.37, 7.43, 10.8], [1.54, 5.13, 9.5], [7.0, 4.99, 10.05], [2.69, 4.32, 1.98], [10.77, 3.83, 7.66], [5.68, 8.53, 1.68], [3.75, 3.36, 10.63], [6.26, 1.86, 6.65], [2.39, 2.63, 8.24], [9.41, 2.49, 2.12], [9.27, 3.16, 9.77], [5.16, 3.85, 8.16], [3.28, 4.86, 4.41], [7.84, 8.49, 3.78], [8.87, 3.08, 5.99], [0.78, 8.6, 2.24], [2.63, 1.16, 10.78], [5.0, 8.18, 9.96], [0.64, 0.47, 9.0], [4.52, 1.01, 8.96], [6.77, 10.33, 5.36], [1.82, 2.06, 2.65], [2.14, 0.23, 6.92], [7.81, 7.42, 9.73], [4.37, 1.27, 1.92], [8.46, 0.45, 7.18], [10.1, 5.58, 0.17], [9.48, 5.8, 8.52], [5.71, 5.81, 3.9], [1.8, 7.36, 4.84], [8.96, 10.11, 2.3], [7.73, 8.31, 7.19], [8.46, 0.88, 10.63], [2.97, 9.83, 9.22], [4.35, 9.35, 3.87], [10.45, 7.92, 6.89], [6.99, 2.67, 4.17], [6.77, 10.36, 8.89], [5.33, 10.56, 0.19], [9.92, 9.0, 9.24], [2.23, 7.32, 7.65], [3.2, 9.42, 1.56], [8.94, 0.64, 4.53], [3.31, 7.0, 2.55], [2.0, 10.24, 4.17], [6.14, 2.54, 0.13], [0.15, 0.64, 0.96], [2.66, 4.71, 6.95], [8.76, 7.6, 1.23], [4.61, 6.55, 6.33], [7.65, 5.03, 1.6], [3.96, 5.85, 9.21], [0.63, 3.26, 0.2], [5.33, 3.72, 2.38], [5.17, 9.44, 7.23]], "Ti": [[2.83, 6.4, 6.23], [3.57, 4.05, 8.91], [1.98, 3.52, 3.82], [6.11, 4.32, 0.76], [2.38, 0.77, 8.64], [4.3, 5.35, 2.87], [2.42, 8.8, 3.26], [9.41, 8.33, 2.79], [9.78, 1.95, 0.45], [9.15, 7.71, 8.28], [2.17, 2.71, 0.95], [10.75, 7.37, 5.12], [7.79, 1.64, 5.65], [4.89, 10.19, 2.11], [10.64, 4.4, 9.5], [9.11, 4.74, 6.89], [8.36, 6.07, 0.15], [4.84, 9.86, 9.05], [4.27, 7.63, 0.8], [4.56, 1.47, 0.01]]}}, "density": {"method": "The volume that VASP's r²SCAN+rVV10 gave after the learned potential's quench.", "known_error": "It was 4% from the measured density (root mean square) in 45 oxide glasses and dense films.", "g_per_cm3": 4.78}, "thermal_conductivity": {"method": "Calculated by the harmonic theory of Allen and Feldman, in r²SCAN+rVV10 without spin, by our plane-wave PAW DFT code. That relaxed the cell's atoms again at its volume, to 0.003 eV/Å, and found its force constants by perturbation theory, at 500 eV and Γ. They were interpolated to 4×4×4 wavevectors, with the long-ranged forces of the Born charges. A mode's diffusivity sums its couplings to the others by the heat flux, and we gave that sum's delta function a Gaussian's standard deviation of 1.1 meV, which is four spacings of the lower half of the modes. The modes have Bose–Einstein statistics, and the structure is frozen at every temperature. Anharmonicity, the long free paths of sound waves, any electrons' heat and a film's interfaces are left out.", "known_error": "It usually reads low, and it failed its check on films. For about 55 bulk oxide glasses at room temperature, it gave a median 0.8 of the measured value, and 0.65 to 1.1 for eight in ten. About a quarter of those were measured as diffusivities, which we multiplied by our own heat capacities. For 19 oxide and nitride films the median was 0.8 too, but that range was 0.5 to 1.6, and it predicted the changes between one laboratory's films no better than assuming none. In–Zn and In–Ga–Zn oxides read 0.45 to 0.75, and no oxide of Hf or Zr could be checked. Other temperatures are nearly unchecked, and the cold values can be much lower still, as Si₃N₄'s was at 100 K.", "at_300_k_w_per_m_k": 0.908, "along_x_y_and_z_at_300_k_w_per_m_k": [0.842, 0.916, 0.968], "by_temperature_w_per_m_k": {"100 K": 0.418, "150 K": 0.603, "200 K": 0.74, "250 K": 0.838, "300 K": 0.908, "400 K": 0.997, "500 K": 1.05, "600 K": 1.08}}, "dielectric_response": {"method": "Perturbation theory in r²SCAN+rVV10 by our DFT code, on a shifted 2×2×2 mesh, with the ions' part from the harmonic modes at Γ. One soft mode can dominate that part in a cell.", "known_error": "These weren't themselves checked against measurements. In 356 oxide cells both constants were a median 2% above those of a method in VASP, whose static constant erred by about 25% against measured oxides. That one was 1.6 to 1.8 times too high for five of nine films with much La or Zr, and only 0.4 to 0.6 of the four highest measured constants, those of Nb₂O₅, SrTa₂O₆, LaLuO₃ and a bismuth borate.", "electronic_dielectric_constant": 4.61, "static_dielectric_constant": 23.7, "mean_born_charges_e": {"Al": 3.05, "La": 4.41, "O": -2.49, "Ti": 4.77}}, "run_times": ["r²SCAN+rVV10 relaxation, perturbation theory with a field and Allen–Feldman sums in our DFT code (100 atoms): 387 s on 16 vCPUs (AMD EPYC)."]}